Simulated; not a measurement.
{"formula": "PbCu2O2", "space_group": "C2/c", "property": "electric field gradients and quadrupole couplings", "method": {"name": "r²SCAN", "program": "dft", "known_error": "In our tests on 74 crystals, 83 quadrupole couplings of various elements lay typically 10% from the measured ones, and within 25% four times in five, though small ones can be far off."}, "notes": ["The gradients are for atoms at rest. Vzz is the tensor's principal value of largest size. A coupling is the size of eQVzz/h, for the isotope's tabulated quadrupole moment Q (Stone, IAEA, INDC(NDS)-0833, 2021). A site's number counts its element's sites in the structure's order.", "Spin–orbit coupling is left out, which can move the gradients at and beside Pb. In our tests it moved some heavy elements' by next to nothing, and Bi's in Bi₂Se₃ by over half.", "We haven't compared a gradient at Pb with measurement, so the known error doesn't cover it.", "The remaining notes are on the crystal's structure and ground state.", "r²SCAN binds monovalent Cu in oxides too weakly against divalent Cu and the metal, by about 0.1 eV for each Cu atom in our test against measurement. So it makes Cu₂O unstable against CuO and Cu, though the real one is stable.", "r²SCAN puts Cu's and Ag's filled d levels too high, so such a compound's gap is typically 0.8 to 1.5 eV too narrow, and can close.", "With spin–orbit coupling a gap in r²SCAN is usually too narrow, so it needn't be nearer the real one than the gap without."], "values": {"sites": {"Pb": {"Vzz_1e21_V_per_m2": -30.4, "asymmetry": 0.44}, "Cu1": {"Vzz_1e21_V_per_m2": -9.26, "asymmetry": 0.28, "Vzz_axis": "towards a neighbouring O", "isotope": "63Cu", "quadrupole_coupling_size_MHz": 49.2, "highest_NQR_line_MHz": 24.9}, "Cu2": {"Vzz_1e21_V_per_m2": -9.12, "asymmetry": 0.46, "Vzz_axis": "towards a neighbouring O", "isotope": "63Cu", "quadrupole_coupling_size_MHz": 48.5, "highest_NQR_line_MHz": 25.1}, "O": {"Vzz_1e21_V_per_m2": -3.42, "asymmetry": 0.34, "isotope": "17O", "quadrupole_coupling_size_MHz": 2.12, "highest_NQR_line_MHz": 0.62}}}, "structure": {"cell": {"a": 8.125, "b": 8.349, "c": 6.013, "beta": 132.51}, "sites": [["Pb", "4e", 0, 0.3769, 0.25], ["Cu", "4a", 0, 0, 0], ["Cu", "4c", 0.25, 0.25, 0], ["O", "8f", 0.1709, 0.1803, 0.2074]], "relaxed_in": "r²SCAN", "starting_structure": "a measured one from the Crystallography Open Database"}, "ground_state": {"method": "r²SCAN", "program": "dft", "energy_above_hull_meV_per_atom": 15, "magnetic_order": "none"}, "notes_on_the_results": {"notes": ["By Löwdin's projections, Cu1's d orbitals hold 9.65 electrons, and dxy + dx²−y² − (dxz + dyz)/2 − dz² is +0.28, with z along the axis of Vzz; Cu2's d orbitals hold 9.64 electrons, and dxy + dx²−y² − (dxz + dyz)/2 − dz² is +0.29, with z along the axis of Vzz. These counts move charge from anions to cations, so they compare only between sites with like neighbours, and to about 0.03 electron. A positive imbalance makes Vzz more positive, but uneven p orbitals, which aren't counted, often outweigh it."]}, "run_times": {"this_property": ["r²SCAN single point with electric field gradients (10 atoms, 245 k-points): 29 s on 4 vCPUs (Intel Xeon).", "r²SCAN single point (10 atoms, 245 k-points): 37 s on 4 vCPUs (Intel Xeon).", "Together these used 4.4 vCPU-minutes."]}}